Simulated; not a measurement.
{"material": "amorphous Al₀.₇Ge₀.₃O₁.₆₅ on Ge", "family": "amorphous insulators on silicon, germanium and other cubic channels", "design": {"channel": "Ge", "host": "Al", "guest": "Ge", "share": 0.3, "nitrogen": 0}, "what": "one periodic stack of amorphous Al₀.₇Ge₀.₃O₁.₆₅ and Ge(001), with two interfaces", "formula": "Al40Ge105O110", "method": "A stack is periodic, with two abrupt interfaces on Ge(001), and has no native oxide, interlayer, hydrogen or fixed charge. The insulator has just enough extra anions to take the electrons of the faces' cut bonds. The insulator was melted and quenched between the faces by the learned potential PET-MAD, with every mass set to 25 u, under restraints that keep the channel whole, its back bonds free of anions, the anions apart and the film unpolarised. Then r²SCAN relaxed it for up to about eight steps at one k-point, with the channel's inner planes held, and lined up the two sides by the potentials at their atoms. The insulator's edges are medians over 5 cells of the glass alone, which PET-MAD quenched and r²SCAN relaxed. They are from PBE0 with 1/ε∞ of exact exchange, in one snapshot of PET-MAD's zero-point and 300 K vibrations. The channel's edges are HSE06's at r²SCAN's lattice, with the valence edge raised as spin–orbit coupling raises r²SCAN's. The code is our DFT code, but for the channel's lattice and spin–orbit shift and the glass's ε∞, which are VASP's.", "check_against_measurements": {"summary": "This method failed its check, against internal photoemission from one group on 12 channels and photoemission from seven groups on silicon. Between channels, a change in the insulator's conduction edge over the channel's valence edge was 0.68 eV off (root mean square), where 0.5 was allowed and predicting no change gives 0.70. A change of insulator was 0.69 eV off for electrons, against 0.64, and 0.87 for holes, against 0.92. Without silica, both were about twice as far off as predicting no change. Against internal photoemission, the conduction edges of insulators other than silica lay 0.5 eV too low on silicon, on average, and 0.5 eV too high on germanium. Barriers for holes were 0.7 eV too high on average, and Al₂O₃'s and HfO₂'s on silicon 0.9 to 2.3 eV too high. Nine of the alloy channels weren't compared, SiGe among them. The channel's gap, which the barrier for electrons subtracts, is unchecked, as are the density, the permittivity and the bonds.", "properties": {}}, "caveats": ["The potential feels no long-range field, and it sets where the ions near the interface end up, and so the interface's dipole. Melting eight pairs again in r²SCAN moved their mean barriers by up to 0.7 eV, and the standard errors leave that out.", "A stack has a gap if r²SCAN gives it over 0.3 eV at its one k-point. The others are averaged in, and the mean is unsound if they are the majority.", "By our own rule, a cell is partly crystallised if its cations' strongest Bragg peak is over half a perfect crystal's. Glassy ones have 0.15 to 0.4 of it, and some lie between.", "The hybrid's gaps of these glasses can miss those of real films by about 2 eV either way. Silica's is 9.9 eV against a measured 8.9 (Afanas'ev and Stesmans, 2000)."], "against_photoemission": "This very pair wasn't compared. In the check's Al₂O₃ on Ge, the insulator's conduction edge over the channel's valence edge is 0.58 eV above one group's measured value, and the barrier for holes is 0.48 eV above what follows from that group's gap of the insulator. This design may miss by another amount.", "this_stack": {"electron_barrier_ev": 2.177, "hole_barrier_ev": 3.86, "r2scan_gap_at_one_k_point_ev": 0.379}, "mean_of_all_stacks": {"electron_barrier_ev": 2.532, "hole_barrier_ev": 3.505, "percent_with_a_gap": 80.0}, "partly_crystallised": false, "strongest_bragg_peak_of_the_cations": 0.148, "mean_atom_of_the_channel_faces": {"bonds_to_insulator_anions": 2.0, "bonds_to_insulator_cations": 0.0, "bonds_along_the_face": 0.0, "share_with_under_four_bonds": 0.125}, "largest_force_left_ev_angstrom": 0.113, "quench_ps": 13.8, "structure_from_learned_potential": {"lattice_angstrom": [[11.361, 0.0, 0.0], [0.0, 11.361, 0.0], [0.0, 0.0, 32.826]], "sites_fractional": [["Ge", 0.0182, 0.0241, 0.4537], ["Ge", 0.2247, 0.2451, 0.4325], ["Ge", 0.0274, 0.5343, 0.4346], ["Ge", 0.2384, 0.7408, 0.431], ["Ge", 0.4506, 0.0223, 0.4544], ["Ge", 0.7579, 0.2398, 0.4224], ["Ge", 0.531, 0.521, 0.4308], ["Ge", 0.7237, 0.7556, 0.4306], ["Ge", 0.1133, 0.3787, 0.3888], ["Ge", 0.3725, 0.1306, 0.3922], ["Ge", 0.1172, 0.8882, 0.3945], ["Ge", 0.3768, 0.6249, 0.3896], ["Ge", 0.6397, 0.3841, 0.3849], ["Ge", 0.8851, 0.0974, 0.3891], ["Ge", 0.602, 0.8933, 0.3905], ["Ge", 0.8757, 0.6381, 0.3918], ["Ge", 0.9929, 0.2452, 0.347], ["Ge", 0.2508, 0.9976, 0.3486], ["Ge", 0.0038, 0.7578, 0.348], ["Ge", 0.2504, 0.4971, 0.3474], ["Ge", 0.5035, 0.2531, 0.3478], ["Ge", 0.7459, 0.9928, 0.3457], ["Ge", 0.5009, 0.751, 0.3464], ["Ge", 0.7616, 0.5113, 0.3448], ["Ge", 0.125, 0.125, 0.3028], ["Ge", 0.375, 0.375, 0.3028], ["Ge", 0.125, 0.625, 0.3028], ["Ge", 0.375, 0.875, 0.3028], ["Ge", 0.625, 0.125, 0.3028], ["Ge", 0.875, 0.375, 0.3028], ["Ge", 0.625, 0.625, 0.3028], ["Ge", 0.875, 0.875, 0.3028], ["Ge", 0.0, 0.0, 0.2596], ["Ge", 0.25, 0.25, 0.2596], ["Ge", 0.0, 0.5, 0.2596], ["Ge", 0.25, 0.75, 0.2596], ["Ge", 0.5, 0.0, 0.2596], ["Ge", 0.75, 0.25, 0.2596], ["Ge", 0.5, 0.5, 0.2596], ["Ge", 0.75, 0.75, 0.2596], ["Ge", 0.125, 0.375, 0.2163], ["Ge", 0.375, 0.125, 0.2163], ["Ge", 0.125, 0.875, 0.2163], ["Ge", 0.375, 0.625, 0.2163], ["Ge", 0.625, 0.375, 0.2163], ["Ge", 0.875, 0.125, 0.2163], ["Ge", 0.625, 0.875, 0.2163], ["Ge", 0.875, 0.625, 0.2163], ["Ge", 0.0, 0.25, 0.173], ["Ge", 0.25, 0.0, 0.173], ["Ge", 0.0, 0.75, 0.173], ["Ge", 0.25, 0.5, 0.173], ["Ge", 0.5, 0.25, 0.173], ["Ge", 0.75, 0.0, 0.173], ["Ge", 0.5, 0.75, 0.173], ["Ge", 0.75, 0.5, 0.173], ["Ge", 0.125, 0.125, 0.1298], ["Ge", 0.375, 0.375, 0.1298], ["Ge", 0.125, 0.625, 0.1298], ["Ge", 0.375, 0.875, 0.1298], ["Ge", 0.625, 0.125, 0.1298], ["Ge", 0.875, 0.375, 0.1298], ["Ge", 0.625, 0.625, 0.1298], ["Ge", 0.875, 0.875, 0.1298], ["Ge", 0.004, 0.9985, 0.0879], ["Ge", 0.2534, 0.2511, 0.0852], ["Ge", 0.0081, 0.4931, 0.0848], ["Ge", 0.2541, 0.7447, 0.0881], ["Ge", 0.5056, 0.9941, 0.0861], ["Ge", 0.7519, 0.2526, 0.0863], ["Ge", 0.5081, 0.4921, 0.0866], ["Ge", 0.7518, 0.7461, 0.0846], ["Ge", 0.1346, 0.3708, 0.037], ["Ge", 0.3881, 0.128, 0.0452], ["Ge", 0.1392, 0.8794, 0.0481], ["Ge", 0.3736, 0.6094, 0.0474], ["Ge", 0.6368, 0.3784, 0.0402], ["Ge", 0.8871, 0.1325, 0.0472], ["Ge", 0.6258, 0.8694, 0.0402], ["Ge", 0.8877, 0.6236, 0.0436], ["Ge", 0.0322, 0.2153, 0.998], ["Ge", 0.2507, 0.0155, 0.0045], ["Ge", 0.0299, 0.7453, 0.0062], ["Ge", 0.2883, 0.4752, 0.996], ["Ge", 0.5281, 0.2303, 1.0], ["Ge", 0.7588, 0.0135, 0.0061], ["Ge", 0.4931, 0.7255, 0.0029], ["Ge", 0.7864, 0.4846, 0.9985], ["Ge", 0.3102, 0.5147, 0.8872], ["O", 0.5913, 0.5005, 0.5592], ["O", 0.2341, 0.2077, 0.545], ["O", 0.3607, 0.0894, 0.588], ["Al", 0.5134, 0.8581, 0.7285], ["Al", 0.2399, 0.6971, 0.9506], ["O", 0.921, 0.7843, 0.7667], ["O", 0.755, 0.7902, 0.9272], ["Al", 0.7263, 0.9919, 0.6887], ["O", 0.5163, 0.4525, 0.4796], ["O", 0.981, 0.4973, 0.4846], ["Al", 0.6245, 0.1127, 0.9291], ["O", 0.3817, 0.8817, 0.7522], ["O", 0.012, 0.2227, 0.942], ["Ge", 0.8518, 0.2284, 0.7308], ["O", 0.0419, 0.6714, 0.6803], ["O", 0.2505, 0.4386, 0.7783], ["Ge", 0.2346, 0.5826, 0.5747], ["Ge", 0.2725, 0.9751, 0.8561], ["Ge", 0.0435, 0.6835, 0.7715], ["O", 0.9919, 0.7975, 0.9594], ["O", 0.1265, 0.1394, 0.4529], ["O", 0.797, 0.3503, 0.76], ["O", 0.5776, 0.9943, 0.7113], ["Al", 0.1281, 0.1274, 0.7426], ["O", 0.1752, 0.7347, 0.9048], ["O", 0.0315, 0.7114, 0.8276], ["Ge", 0.2846, 0.0534, 0.5385], ["Al", 0.5595, 0.3539, 0.5748], ["Al", 0.8719, 0.2912, 0.9353], ["O", 0.1156, 0.4117, 0.6871], ["O", 0.7476, 0.0953, 0.6489], ["Al", 0.6035, 0.1022, 0.7507], ["O", 0.7847, 0.2592, 0.8323], ["O", 0.2843, 0.5461, 0.9429], ["Ge", 0.5, 0.3682, 0.669], ["O", 0.8076, 0.5633, 0.8099], ["Ge", 0.7355, 0.9844, 0.5962], ["O", 0.9961, 0.5521, 0.7534], ["O", 0.9556, 0.965, 0.8088], ["O", 0.3732, 0.5869, 0.597], ["O", 0.1074, 0.2881, 0.8594], ["O", 0.1491, 0.0526, 0.878], ["O", 0.6993, 0.5754, 0.8827], ["Al", 0.4316, 0.8124, 0.5068], ["O", 0.2423, 0.3033, 0.6243], ["Al", 0.8383, 0.7955, 0.5193], ["O", 0.7845, 0.8538, 0.5684], ["O", 0.5952, 0.1547, 0.8696], ["O", 0.1872, 0.1709, 0.6967], ["O", 0.7344, 0.6278, 0.7213], ["O", 0.3751, 0.0831, 0.8411], ["O", 0.304, 0.9884, 0.9562], ["O", 0.6115, 0.698, 0.6058], ["Al", 0.784, 0.7648, 0.736], ["O", 0.9925, 0.3777, 0.805], ["O", 0.3955, 0.3694, 0.9812], ["Al", 0.7788, 0.233, 0.5624], ["O", 0.5965, 0.0188, 0.5796], ["O", 0.59, 0.6329, 0.9776], ["O", 0.1715, 0.2032, 0.7842], ["Ge", 0.2194, 0.3026, 0.6751], ["Al", 0.4572, 0.9679, 0.5898], ["Al", 0.7584, 0.7027, 0.5865], ["O", 0.7376, 0.0076, 0.8921], ["O", 0.1427, 0.6286, 0.4492], ["O", 0.167, 0.5173, 0.8649], ["O", 0.602, 0.4426, 0.8167], ["O", 0.6403, 0.2674, 0.5384], ["Al", 0.8411, 0.5271, 0.8996], ["Al", 0.5711, 0.8016, 0.6434], ["O", 0.3772, 0.6297, 0.8643], ["O", 0.5398, 0.7447, 0.6921], ["O", 0.8474, 0.9879, 0.9643], ["Al", 0.4644, 0.752, 0.8637], ["O", 0.8902, 0.3101, 0.5381], ["O", 0.2148, 0.4657, 0.5424], ["O", 0.477, 0.3086, 0.6202], ["O", 0.9664, 0.1289, 0.7428], ["Al", 0.7654, 0.1489, 0.8711], ["Al", 0.6512, 0.8809, 0.8994], ["O", 0.2866, 0.3362, 0.4689], ["O", 0.3538, 0.0857, 0.4895], ["O", 0.9894, 0.8003, 0.5199], ["O", 0.4497, 0.8778, 0.6304], ["Al", 0.9127, 0.8245, 0.8325], ["O", 0.5613, 0.505, 0.6671], ["Ge", 0.1449, 0.5609, 0.6755], ["Al", 0.6382, 0.843, 0.8095], ["Al", 0.2837, 0.343, 0.5215], ["Ge", 0.5254, 0.0563, 0.8378], ["O", 0.5705, 0.2237, 0.7791], ["O", 0.9513, 0.6264, 0.8957], ["O", 0.1549, 0.9696, 0.5379], ["O", 0.7477, 0.2158, 0.9209], ["O", 0.7583, 0.6617, 0.5331], ["O", 0.3554, 0.8717, 0.8853], ["O", 0.5252, 0.9055, 0.4755], ["Al", 0.3811, 0.2981, 0.9319], ["O", 0.6304, 0.6357, 0.4542], ["O", 0.4178, 0.3275, 0.5502], ["O", 0.6468, 0.8158, 0.7575], ["Al", 0.9573, 0.9562, 0.7532], ["O", 0.6046, 0.0066, 0.7944], ["Al", 0.5862, 0.6, 0.7089], ["O", 0.6382, 0.2163, 0.457], ["O", 0.6089, 0.2705, 0.6876], ["O", 0.8243, 0.0916, 0.5735], ["Al", 0.6646, 0.6604, 0.931], ["Ge", 0.0867, 0.648, 0.8748], ["O", 0.8376, 0.9105, 0.7166], ["O", 0.2504, 0.2284, 0.9327], ["O", 0.51, 0.6878, 0.5258], ["Al", 0.1331, 0.2015, 0.9031], ["O", 0.4808, 0.542, 0.7449], ["Ge", 0.6636, 0.5744, 0.8296], ["Ge", 0.3396, 0.4892, 0.7391], ["O", 0.2119, 0.7162, 0.5489], ["Al", 0.3409, 0.2443, 0.5897], ["O", 0.1167, 0.0866, 0.9954], ["Al", 0.4117, 0.9018, 0.9352], ["Ge", 0.8758, 0.3905, 0.4946], ["Al", 0.6733, 0.318, 0.7998], ["O", 0.2785, 0.582, 0.7009], ["O", 0.7912, 0.8284, 0.4704], ["O", 0.2107, 0.8995, 0.8173], ["O", 0.6487, 0.1159, 0.9868], ["O", 0.7758, 0.5475, 0.9489], ["O", 0.0567, 0.8229, 0.6038], ["O", 0.8791, 0.3026, 0.45], ["Al", 0.1513, 0.3384, 0.8065], ["O", 0.3163, 0.7971, 0.4718], ["O", 0.5078, 0.2155, 0.9449], ["O", 0.1581, 0.6611, 0.9936], ["Al", 0.6149, 0.3326, 0.4911], ["O", 0.3886, 0.3874, 0.8888], ["O", 0.9298, 0.1465, 0.8689], ["O", 0.7454, 0.1179, 0.7302], ["Al", 0.5054, 0.6222, 0.5757], ["O", 0.7163, 0.3105, 0.6067], ["O", 0.7641, 0.8131, 0.8362], ["O", 0.3646, 0.3586, 0.6994], ["O", 0.1773, 0.732, 0.7574], ["O", 0.5486, 0.8991, 0.8523], ["Al", 0.2343, 0.8735, 0.7648], ["O", 0.7053, 0.8897, 0.6446], ["O", 0.5676, 0.698, 0.8232], ["O", 0.9554, 0.8901, 0.8818], ["Al", 0.9449, 0.2969, 0.8487], ["Al", 0.891, 0.4698, 0.7788], ["O", 0.7292, 0.4463, 0.4919], ["O", 0.8945, 0.3846, 0.8923], ["Al", 0.887, 0.8715, 0.9314], ["O", 0.3781, 0.7707, 0.9644], ["O", 0.3872, 0.9132, 0.545], ["O", 0.8594, 0.289, 0.6819], ["O", 0.1351, 0.5825, 0.6189], ["Al", 0.6383, 0.5784, 0.5104], ["O", 0.5494, 0.9696, 0.9317], ["Ge", 0.7315, 0.2474, 0.6545], ["O", 0.117, 0.9683, 0.7442], ["O", 0.8707, 0.6524, 0.615], ["Al", 0.009, 0.6955, 0.6277], ["Al", 0.0061, 0.0183, 0.8568], ["O", 0.5525, 0.7512, 0.9073], ["Ge", 0.1037, 0.8289, 0.5536], ["O", 0.8729, 0.3616, 0.9828]]}, "structure_after_r2scan": {"lattice_angstrom": [[11.361, 0.0, 0.0], [0.0, 11.361, 0.0], [0.0, 0.0, 32.826]], "sites_fractional": [["Ge", 0.0118, 0.0196, 0.4528], ["Ge", 0.2175, 0.2427, 0.4322], ["Ge", 0.0196, 0.5304, 0.4346], ["Ge", 0.2318, 0.7364, 0.4308], ["Ge", 0.4498, 0.0326, 0.4565], ["Ge", 0.7468, 0.2378, 0.4226], ["Ge", 0.524, 0.52, 0.4298], ["Ge", 0.7163, 0.7524, 0.4322], ["Ge", 0.1091, 0.3772, 0.3878], ["Ge", 0.3719, 0.1312, 0.3913], ["Ge", 0.1151, 0.8871, 0.395], ["Ge", 0.3706, 0.6229, 0.3893], ["Ge", 0.6365, 0.3855, 0.3851], ["Ge", 0.88, 0.0973, 0.3907], ["Ge", 0.607, 0.8838, 0.3877], ["Ge", 0.8713, 0.6384, 0.3915], ["Ge", 0.9881, 0.2425, 0.3471], ["Ge", 0.2481, 0.9954, 0.3486], ["Ge", 0.0031, 0.7582, 0.3481], ["Ge", 0.2465, 0.4953, 0.3466], ["Ge", 0.5031, 0.2542, 0.3472], ["Ge", 0.7456, 0.9951, 0.3454], ["Ge", 0.4955, 0.7479, 0.3461], ["Ge", 0.7594, 0.5107, 0.3449], ["Ge", 0.125, 0.125, 0.3028], ["Ge", 0.375, 0.375, 0.3028], ["Ge", 0.125, 0.625, 0.3028], ["Ge", 0.375, 0.875, 0.3028], ["Ge", 0.625, 0.125, 0.3028], ["Ge", 0.875, 0.375, 0.3028], ["Ge", 0.625, 0.625, 0.3028], ["Ge", 0.875, 0.875, 0.3028], ["Ge", 0.0, 0.0, 0.2596], ["Ge", 0.25, 0.25, 0.2596], ["Ge", 0.0, 0.5, 0.2596], ["Ge", 0.25, 0.75, 0.2596], ["Ge", 0.5, 0.0, 0.2596], ["Ge", 0.75, 0.25, 0.2596], ["Ge", 0.5, 0.5, 0.2596], ["Ge", 0.75, 0.75, 0.2596], ["Ge", 0.125, 0.375, 0.2163], ["Ge", 0.375, 0.125, 0.2163], ["Ge", 0.125, 0.875, 0.2163], ["Ge", 0.375, 0.625, 0.2163], ["Ge", 0.625, 0.375, 0.2163], ["Ge", 0.875, 0.125, 0.2163], ["Ge", 0.625, 0.875, 0.2163], ["Ge", 0.875, 0.625, 0.2163], ["Ge", 0.0, 0.25, 0.173], ["Ge", 0.25, 0.0, 0.173], ["Ge", 0.0, 0.75, 0.173], ["Ge", 0.25, 0.5, 0.173], ["Ge", 0.5, 0.25, 0.173], ["Ge", 0.75, 0.0, 0.173], ["Ge", 0.5, 0.75, 0.173], ["Ge", 0.75, 0.5, 0.173], ["Ge", 0.125, 0.125, 0.1298], ["Ge", 0.375, 0.375, 0.1298], ["Ge", 0.125, 0.625, 0.1298], ["Ge", 0.375, 0.875, 0.1298], ["Ge", 0.625, 0.125, 0.1298], ["Ge", 0.875, 0.375, 0.1298], ["Ge", 0.625, 0.625, 0.1298], ["Ge", 0.875, 0.875, 0.1298], ["Ge", 0.0007, 0.0021, 0.0877], ["Ge", 0.2484, 0.255, 0.0857], ["Ge", 0.0025, 0.4962, 0.0849], ["Ge", 0.2494, 0.7487, 0.0885], ["Ge", 0.5021, 0.9971, 0.0863], ["Ge", 0.7497, 0.254, 0.0855], ["Ge", 0.5037, 0.4957, 0.0869], ["Ge", 0.7471, 0.7484, 0.0846], ["Ge", 0.124, 0.372, 0.037], ["Ge", 0.3778, 0.1281, 0.046], ["Ge", 0.1331, 0.8807, 0.0475], ["Ge", 0.3664, 0.6132, 0.0481], ["Ge", 0.6285, 0.381, 0.04], ["Ge", 0.8796, 0.1293, 0.0445], ["Ge", 0.618, 0.871, 0.0394], ["Ge", 0.8783, 0.6227, 0.0428], ["Ge", 0.0256, 0.2142, 0.9969], ["Ge", 0.2444, 0.0173, 0.0037], ["Ge", 0.0201, 0.7463, 0.0074], ["Ge", 0.2745, 0.4823, 0.9978], ["Ge", 0.5133, 0.2357, 0.0025], ["Ge", 0.7449, 0.0152, 0.0035], ["Ge", 0.4838, 0.7265, 0.0032], ["Ge", 0.7764, 0.4826, 0.9977], ["Ge", 0.2958, 0.5153, 0.8881], ["O", 0.5729, 0.4968, 0.5585], ["O", 0.2157, 0.204, 0.5444], ["O", 0.3409, 0.0858, 0.5884], ["Al", 0.4957, 0.8524, 0.7283], ["Al", 0.2293, 0.6997, 0.9505], ["O", 0.9114, 0.7772, 0.7636], ["O", 0.744, 0.786, 0.9241], ["Al", 0.7066, 0.9846, 0.6889], ["O", 0.5043, 0.4522, 0.4785], ["O", 0.9691, 0.4944, 0.4843], ["Al", 0.6023, 0.1238, 0.9311], ["O", 0.3653, 0.8763, 0.7527], ["O", 0.9994, 0.2209, 0.941], ["Ge", 0.8347, 0.2203, 0.7302], ["O", 0.0252, 0.6671, 0.6814], ["O", 0.2326, 0.4268, 0.7776], ["Ge", 0.2158, 0.5786, 0.575], ["Ge", 0.259, 0.9725, 0.8562], ["Ge", 0.0299, 0.6758, 0.7713], ["O", 0.9764, 0.8077, 0.9623], ["O", 0.1176, 0.1389, 0.4512], ["O", 0.7794, 0.3432, 0.7589], ["O", 0.5573, 0.9898, 0.7112], ["Al", 0.1101, 0.117, 0.7418], ["O", 0.1584, 0.7373, 0.9057], ["O", 0.0163, 0.7058, 0.8274], ["Ge", 0.2695, 0.0512, 0.5381], ["Al", 0.5391, 0.3504, 0.574], ["Al", 0.8574, 0.2846, 0.9342], ["O", 0.0961, 0.4057, 0.6872], ["O", 0.733, 0.0866, 0.6486], ["Al", 0.5854, 0.0974, 0.7504], ["O", 0.7672, 0.2507, 0.8314], ["O", 0.2731, 0.5488, 0.9436], ["Ge", 0.4819, 0.3601, 0.6688], ["O", 0.797, 0.5447, 0.8132], ["Ge", 0.7151, 0.9833, 0.5972], ["O", 0.9814, 0.5443, 0.7537], ["O", 0.9404, 0.9576, 0.808], ["O", 0.3557, 0.5824, 0.596], ["O", 0.0923, 0.2862, 0.8581], ["O", 0.1353, 0.0507, 0.8775], ["O", 0.6815, 0.5727, 0.8826], ["Al", 0.4221, 0.8131, 0.506], ["O", 0.2225, 0.2999, 0.624], ["Al", 0.8216, 0.7935, 0.5215], ["O", 0.7625, 0.8515, 0.5697], ["O", 0.5798, 0.1468, 0.8718], ["O", 0.1687, 0.1647, 0.6962], ["O", 0.7153, 0.6196, 0.724], ["O", 0.363, 0.0776, 0.8398], ["O", 0.311, 0.9971, 0.9569], ["O", 0.5934, 0.6904, 0.6064], ["Al", 0.7672, 0.7579, 0.7368], ["O", 0.9761, 0.3634, 0.8023], ["O", 0.3771, 0.3719, 0.9833], ["Al", 0.7598, 0.2309, 0.562], ["O", 0.5748, 0.0189, 0.5826], ["O", 0.5783, 0.6333, 0.9771], ["O", 0.1548, 0.1893, 0.7839], ["Ge", 0.1996, 0.2965, 0.6747], ["Al", 0.436, 0.9631, 0.5905], ["Al", 0.7405, 0.6998, 0.588], ["O", 0.7349, 0.987, 0.8768], ["O", 0.1336, 0.6257, 0.4486], ["O", 0.1521, 0.517, 0.8667], ["O", 0.5866, 0.4383, 0.8162], ["O", 0.6219, 0.2665, 0.5375], ["Al", 0.8253, 0.5233, 0.898], ["Al", 0.5496, 0.7942, 0.6434], ["O", 0.3597, 0.6325, 0.8654], ["O", 0.5204, 0.7371, 0.6923], ["O", 0.8146, 0.989, 0.9574], ["Al", 0.4516, 0.7504, 0.8641], ["O", 0.8719, 0.312, 0.5396], ["O", 0.1924, 0.4607, 0.5434], ["O", 0.4574, 0.3052, 0.6196], ["O", 0.949, 0.1201, 0.7416], ["Al", 0.7514, 0.1371, 0.8692], ["Al", 0.6416, 0.8822, 0.8984], ["O", 0.2703, 0.3372, 0.4692], ["O", 0.3431, 0.0872, 0.4901], ["O", 0.9719, 0.798, 0.5228], ["O", 0.4269, 0.8667, 0.6294], ["Al", 0.8994, 0.8191, 0.8325], ["O", 0.5452, 0.4961, 0.6684], ["Ge", 0.1262, 0.5549, 0.6756], ["Al", 0.6247, 0.8366, 0.8087], ["Al", 0.2638, 0.3405, 0.5217], ["Ge", 0.5136, 0.0509, 0.8378], ["O", 0.5533, 0.2189, 0.7789], ["O", 0.9372, 0.6225, 0.8967], ["O", 0.1406, 0.9663, 0.5382], ["O", 0.7372, 0.2003, 0.9198], ["O", 0.7432, 0.6585, 0.5345], ["O", 0.3432, 0.8725, 0.8861], ["O", 0.5155, 0.9076, 0.4753], ["Al", 0.3637, 0.3036, 0.9338], ["O", 0.6207, 0.6346, 0.4544], ["O", 0.3976, 0.3247, 0.55], ["O", 0.6277, 0.8108, 0.7566], ["Al", 0.9408, 0.9454, 0.7523], ["O", 0.5912, 0.0024, 0.7942], ["Al", 0.5676, 0.5929, 0.71], ["O", 0.6222, 0.2127, 0.4562], ["O", 0.5882, 0.2581, 0.6865], ["O", 0.8019, 0.0882, 0.5723], ["Al", 0.6513, 0.6589, 0.9303], ["Ge", 0.072, 0.648, 0.8756], ["O", 0.8171, 0.9037, 0.717], ["O", 0.2346, 0.232, 0.9316], ["O", 0.498, 0.6873, 0.5257], ["Al", 0.1188, 0.2005, 0.9018], ["O", 0.4606, 0.5351, 0.7452], ["Ge", 0.65, 0.5698, 0.8292], ["Ge", 0.321, 0.4801, 0.7387], ["O", 0.193, 0.7118, 0.5492], ["Al", 0.321, 0.2408, 0.5894], ["O", 0.1096, 0.0854, 0.9925], ["Al", 0.4088, 0.9002, 0.9349], ["Ge", 0.8628, 0.3889, 0.4951], ["Al", 0.6569, 0.313, 0.7992], ["O", 0.2607, 0.5732, 0.7006], ["O", 0.7769, 0.8271, 0.4725], ["O", 0.1958, 0.8957, 0.8178], ["O", 0.6325, 0.1214, 0.9878], ["O", 0.7625, 0.5452, 0.948], ["O", 0.0466, 0.8222, 0.6059], ["O", 0.8661, 0.2956, 0.4522], ["Al", 0.1342, 0.3258, 0.8048], ["O", 0.307, 0.7894, 0.4724], ["O", 0.4918, 0.2245, 0.9469], ["O", 0.146, 0.6613, 0.9928], ["Al", 0.6014, 0.3315, 0.4898], ["O", 0.378, 0.3907, 0.8904], ["O", 0.9178, 0.1422, 0.868], ["O", 0.7269, 0.1114, 0.7296], ["Al", 0.4878, 0.6191, 0.5749], ["O", 0.696, 0.3039, 0.6067], ["O", 0.7547, 0.7877, 0.8289], ["O", 0.3459, 0.3498, 0.699], ["O", 0.1663, 0.7224, 0.7593], ["O", 0.5349, 0.8924, 0.8511], ["Al", 0.2183, 0.8664, 0.7654], ["O", 0.682, 0.8833, 0.6455], ["O", 0.5515, 0.6923, 0.8234], ["O", 0.9469, 0.8826, 0.8811], ["Al", 0.9279, 0.291, 0.8475], ["Al", 0.8757, 0.4603, 0.7781], ["O", 0.7163, 0.4449, 0.4914], ["O", 0.8756, 0.3789, 0.891], ["Al", 0.8745, 0.8679, 0.9301], ["O", 0.3663, 0.7737, 0.9653], ["O", 0.3731, 0.9118, 0.5441], ["O", 0.8406, 0.2812, 0.6812], ["O", 0.1178, 0.5797, 0.6195], ["Al", 0.6246, 0.5759, 0.5106], ["O", 0.5469, 0.9739, 0.9303], ["Ge", 0.713, 0.2392, 0.6541], ["O", 0.1004, 0.9583, 0.7436], ["O", 0.8559, 0.6537, 0.6158], ["Al", 0.9942, 0.6951, 0.6288], ["Al", 0.9924, 0.0132, 0.8557], ["O", 0.5371, 0.7557, 0.9087], ["Ge", 0.0888, 0.827, 0.555], ["O", 0.8549, 0.3556, 0.9813]]}, "definitions": "The barrier for holes is the channel's valence edge less the insulator's, and that for electrons is the insulator's conduction edge less the channel's. By our own rule, the glass's valence edge passes over one filled level for every 20 anions, which in oxides usually puts it 0.2 to 0.7 eV under the highest, and with nitrogen can put it further. Its conduction edge passes over up to as many empty levels that are spread over fewer than ten atoms.", "run_times": ["r²SCAN and HSE06 on the channel's crystal in our DFT code (8 atoms): 44 s on 16 vCPUs (Intel Xeon).", "melt, quench and vibrations of the glass with PET-MAD, 6 runs (122 atoms): 4,022 to 5,899 s each on 4 vCPUs (AMD EPYC).", "r²SCAN relaxation of the glass in our DFT code, 5 runs (122 atoms): 102 to 635 s each on 16 vCPUs (AMD EPYC, Intel Xeon).", "levels of the glass in our DFT code, once with HSE06 and twice with dielectric-dependent PBE0, 5 runs (122 atoms): 272 to 422 s each on 16 vCPUs (AMD EPYC).", "r²SCAN relaxation of the glass in our DFT code, with no result: 557 s on 16 vCPUs (Intel Xeon).", "melt and quench of the insulator on the channel with PET-MAD, 10 runs (255 atoms): 673 to 1,696 s each on 16 vCPUs (AMD EPYC, Intel Xeon).", "r²SCAN relaxation of the stack in our DFT code, 10 runs (255 atoms): 208 to 568 s each on 16 vCPUs (AMD EPYC, Intel Xeon)."]}